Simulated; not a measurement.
{"formula": "Na3Sc3RhO8", "space_group": "R-3m", "property": "refractive index and optical absorption", "method": {"name": "r²SCAN by independent particles, moved to HSE06's gap, without excitons, local fields, phonons or spin–orbit coupling", "program": "dft", "known_error": "We have no test on magnets, and in our tests on 54 other crystals with direct gaps over 1.2 eV, it missed the refractive index measured below the gap by 3% on average."}, "notes": ["The onsets share the error of HSE06's gap. In our one test on a magnet of a 4d or 5d metal HSE06's gap was about 2 eV wider than the measured one, and in 44 magnetic insulators of 3d metals it missed by 0.7 eV on average.", "The remaining notes are on the crystal's structure and ground state.", "r²SCAN can choose the wrong magnetic order, or give one to a crystal that really has none."], "caution": "Some of these results are doubtful; see the notes after them.", "values": {"refractive_index_at_long_wavelengths": 2.0, "electronic_permittivity": 3.98, "refractive_index_at_589_nm": 1.91, "refractive_index_at_589_nm_by_polarisation": {"across c": 1.92, "along c": 1.89}, "birefringence_at_long_wavelengths": 0.257, "birefringence_at_589_nm": 0.35, "abbe_number": null, "onset_of_direct_absorption_at_1_per_μm_eV": 1.87, "onset_above_band_gap_eV": 0.15, "onset_of_direct_absorption_at_10_per_μm_eV": 3.66, "direct_absorption_at_589_nm_per_μm": 4.3, "efficiency_of_an_ideal_solar_cell_0.5_μm_thick_by_direct_absorption_percent": 16.0}, "structure": {"cell": {"a": 6.235, "c": 16.273}, "sites": [["Na", "9d", 0.5, 0, 0.5], ["Sc", "9e", 0.5, 0, 0], ["Rh", "3a", 0, 0, 0], ["O", "6c", 0, 0, 0.2664], ["O", "18h", 0.1598, 0.8402, 0.066]], "relaxed_in": "r²SCAN", "starting_structure": "a calculated one from the Alexandria database"}, "ground_state": {"method": "r²SCAN", "program": "dft", "energy_above_hull_meV_per_atom": 29, "magnetic_order": "antiferromagnetic", "kind_of_order_is_decided_in_this_method": false}, "notes_on_the_results": {"notes": ["Every transition is moved up by 1.52 eV, which makes the least direct gap 1.72 eV, as in HSE06. That is also its band gap.", "The transition across r²SCAN's least direct gap is forbidden or nearly so: its Kane energy 2|p|²/m is under 0.01 eV. No transition at that point up to 3.0 eV higher has a mean Kane energy of 1 eV.", "Some polarisation reaches 1 per μm at 1.84 eV, and each has done so by 2.88 eV. But they don't all reach it at once until 4.01 eV. By axis, it is first reached at 1.86 eV across c and 2.09 eV along c.", "Up to 9 eV, the mean ε₂, smoothed by 0.1 eV, has 5 peaks, of which the lowest in energy and the most prominent are 0.73 at 2.0 eV, 1.7 at 3.8 eV, 4.7 at 6.8 eV and 4.8 at 8.0 eV.", "Light of 589 nm lies above the direct gap, so the index there is the real part of a complex one, which we haven't tested and which can change fast with the wavelength. The mean index doesn't rise from 656 nm to 486, where it is 2.20 and 2.03, so it has no Abbe number.", "Sunlight (AM1.5G) offers 22.0 mA/cm² above the band gap of 1.72 eV, of which a film 500 nm thick on a mirror, with no reflection at its front, absorbs 12.4. With only the radiative loss of a perfect absorber with that gap, a film's efficiency would be 16.0%. That is as uncertain as the absorption near the edge.", "The shift exceeds the gap that it corrects, so the strength of the absorption near the edge is uncertain. Where that absorption is strong, the index is uncertain too, even at long wavelengths. In a magnet one shift for all transitions is crude, and those within an ion's own shell, which colour many such crystals, are missing. Its magnetic order, with its orbitals, has less symmetry than the given structure, and so adds to any difference between polarisations. Domains, or warmth, would average that part out.", "The order of its spins splits polarisations that the given structure makes alike, so the spread of the onsets is unsure, and the birefringence may owe something to that order.", "HSE06 can hold up moments and open a false gap in a compound of a 4d or 5d metal that is really a metal, as many ruthenates and molybdates are.", "The remaining notes are on the crystal's structure and ground state.", "The magnetic order is undecided, since the lowest states are too close to rank with confidence.", "In its magnetic order, a distortion strains the crystal by up to 0.6% and shifts atoms by up to 0.03 Å, which is averaged out in the structure that is given.", "Without a U, the gap in r²SCAN of a compound with moments on an open d shell can be several times too narrow.", "The ground state leaves out spin–orbit coupling, which is strong on Rh, and can change or remove the moments, and with them the order and any gap."]}, "run_times": {"this_property": ["HSE06 single point with band energies (30 atoms, 24 k-points, bands at 6 k-points, spin-polarised): 3.1 min on 16 vCPUs (Intel Xeon).", "r²SCAN single point with independent-particle optics (30 atoms, 256 k-points, 248 bands, k·p interpolation between the k-points, spin-polarised): 4.5 min on 16 vCPUs (Intel Xeon).", "r²SCAN single point with independent-particle optics (30 atoms, 256 k-points, 1 k-point for the optics, 75 empty bands, spin-polarised): 2.0 min on 16 vCPUs (Intel Xeon).", "Together these used 2.6 vCPU-hours."]}}